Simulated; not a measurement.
{"formula": "Ba3Gd2IrO9", "space_group": "P-3m1", "property": "Mössbauer parameters", "of": {"nucleus": "193Ir"}, "method": {"name": "r²SCAN", "program": "dft", "known_error": "These runs use the DFT code's usual PAW data, as the ground state did."}, "notes": ["The hyperfine field rests on the calculated magnetic order, leaves out its orbital and dipolar parts, which can be as large, and isn't given as a value. It has hardly been tested at this nucleus, and may be several times off.", "Spin–orbit coupling is left out, which can move the gradients at and beside Gd and Ir. In our tests it moved some heavy elements' by next to nothing, and Bi's in Bi₂Se₃ by over half.", "The gradients are those of the magnetic state, whose order, uneven filling of the orbitals or slight distortion can give a site a gradient or an asymmetry that the structure's symmetry forbids.", "The gradient at Ir depends on how its open d shell is filled, which spin–orbit coupling, left out here, can change. In our tests on four salts of Fe with nearly degenerate d orbitals, the splittings were mostly 1.6 to 3 times too large.", "The remaining notes are on the crystal's structure and ground state.", "The magnetic orders were compared without spin–orbit coupling, which is strong on Ir, and can change which is lowest.", "r²SCAN can choose the wrong magnetic order, or give one to a crystal that really has none."], "caution": "The crystal's structure or ground state is in some doubt; see the notes after the results.", "structure": {"cell": {"a": 6.082, "c": 7.393}, "sites": [["Ba", "1a", 0, 0, 0], ["Ba", "2d", "1/3", "2/3", 0.3169], ["Gd", "2d", "1/3", "2/3", 0.8251], ["Ir", "1b", 0, 0, 0.5], ["O", "3e", 0.5, 0, 0], ["O", "6i", 0.1506, 0.8494, 0.649]], "relaxed_in": "r²SCAN", "starting_structure": "a guess, made by putting other elements into another crystal's structure, and relaxing or resizing it with learned potentials"}, "values": {"sites": {"Ir": {"isomer_shift_mm_per_s": 0.93, "quadrupole_splitting_mm_per_s": 0.23, "Vzz_1e21_V_per_m2": 1.52, "asymmetry": 0, "Vzz_axis": "along c", "contact_hyperfine_field_T": null}}}, "ground_state": {"method": "r²SCAN", "program": "dft", "energy_above_hull_meV_per_atom": 2, "magnetic_order": "ferrimagnetic"}, "notes_on_the_results": {"notes": ["The parameters are for atoms at rest. Velocities are for the γ ray of 73 keV. The splitting has the sign of eQVzz, for the ground level's tabulated quadrupole moment Q of +751 mb (Stone, IAEA, INDC(NDS)-0833, 2021).", "At Ir the calculation gives a contact hyperfine field of +89.2 T, counted as positive along the crystal's net spin moment.", "By Löwdin's projections in the DFT code, Ir's d orbitals hold 6.52 electrons, and dxy + dx²−y² − (dxz + dyz)/2 − dz² is −0.01, with z along the axis of Vzz. These counts move charge from anions to cations, so they compare only between sites with like neighbours, and to about 0.03 electron. A positive imbalance makes Vzz more positive, but uneven p orbitals, which aren't counted, often outweigh it.", "The isomer shift is against Ir metal, from the density at the nucleus by a straight line that is fitted to the measured shifts of 7 sites. So few sites make the known error itself unsure, and five of them are complex ions, which we calculated in salts of our own choice.", "The remaining notes are on the crystal's structure and ground state.", "Without a U, the gap in r²SCAN of a compound with moments on an open d shell can be several times too narrow."]}, "run_times": {"this_property": ["r²SCAN single point with electric field gradients (15 atoms, 144 k-points, spin-polarised): 49 s on 4 vCPUs (Intel Xeon).", "r²SCAN single point (15 atoms, 144 k-points, spin-polarised): 2.3 min on 4 vCPUs (Intel Xeon).", "Together these used 13 vCPU-minutes."]}}